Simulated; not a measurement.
{"title": "First ligand exchange, on α-cristobalite SiO₂(101) with 4.9 single silanols per nm²: AlMeCl₂ monomer binds at O–H and loses Me as CH₄", "sort": "first ligand exchange", "process": "Steps of this sort occur in a precursor's half-cycle of atomic layer deposition. These molecules and this surface are one of many combinations that were calculated for comparison, and need not be a working process.", "equation": "O–H* + AlMeCl₂ → O–AlCl₂* + CH₄", "notation": "A star marks what is bound to the surface. Me is methyl. AlMeCl₂ arrives as a monomer. Such compounds can form dimers or chains, and the energies leave out what it takes to part those.", "surface": "α-cristobalite SiO₂(101) with 4.9 single silanols per nm²", "molecules": ["AlMeCl₂, dichloro(methyl)aluminium", "CH₄, methane"], "series": [{"series": "on several surfaces: AlMeCl₂ monomer binds at X–H and loses Me as CH₄", "what_changes": "the surface", "here": "α-cristobalite SiO₂(101) with 4.9 single silanols per nm²"}, {"series": "on α-cristobalite SiO₂(101) with 4.9 single silanols per nm²: a precursor of Al binds at O–H and loses Me as CH₄", "what_changes": "the rest of the precursor", "here": "AlMeCl₂ monomer"}, {"series": "on α-cristobalite SiO₂(101) with 4.9 single silanols per nm²: AlMeCl₂ monomer binds at O–H and loses L as HL", "what_changes": "which ligand L reacts", "here": "Me"}], "method": {"slab": "The slab was cut from the bulk crystal, with two sheets of tetrahedra. Its lowest layers are held at the bulk's places, and their cut bonds are capped with H. Its top was annealed with the learned potential PET-MAD-S 1.6, and r²SCAN+rVV10 then chose among several forms. The cell has r²SCAN+rVV10's own lattice constants. For this record DFT relaxed all but the 40 held atoms of the slab's 112 (Si₃₂H₁₆O₆₄), in a periodic cell of 12.86 by 12.86 Å at 99° (1.63 nm²) that is 25 Å high. Any DFT that went into making the slab beforehand, as for its lattice constants, was done in our DFT code, another plane-wave PAW code.", "dft": "Plane-wave PAW DFT in VASP 6.6.1, with a cutoff of 500 eV, the Γ point alone, Gaussian smearing of 0.01 eV and a dipole correction. Each gas is one molecule in a box, at the same cutoff. The PAW datasets are VASP's Al, C_GW_new, Cl_h, H_GW, O_GW_new and Si, whose projectors are applied in real space on slabs. Structures were converged on r²SCAN+rVV10's own forces, to 0.03 eV/Å unless a doubt says otherwise, by our optimiser, in which a learned potential only chooses the next point. Each energy is then a single point from a fresh start, with its total moment held at a whole number. Where a closed shell on a slab had orbitals that polarise easily, or a narrow gap, a start with opposed moments was tried too, and a triplet if that won, if the gap was narrow or, in r²SCAN+rVV10, if one atom had filled and empty levels close together. A molecule with a small gap was tried at other total moments. Other methods began from r²SCAN+rVV10's moments, and on a slab kept an open shell's total. The lowest state is given, and that search can miss a lower one. The values in HSE06-D3(BJ), rev-vdW-DF2 and RPBE are such single points on r²SCAN+rVV10's structures, and not those methods' own minima or saddles. RPBE has no dispersion term, so can put a state that dispersion binds, as it does a large adsorbed molecule, far too high. Short launches in RPBE start each run, seed its spins, and print the charges of r²SCAN+rVV10's orbitals, which they then hold still. Their energies and forces, of which VASP can warn, aren't used.", "search": "Paths were searched with the potential PET-MAD (PET-MAD-S 1.6, learned from r²SCAN without spin), with D3(BJ) added. From 8 choices of reacting atoms it relaxed 273 poses with the bonds half made, tried to climb from 33 of them to saddles, and drove the bonds from 20 other starts, and found 50 paths, repeats included. The choices were of these sorts: at an OH bonded to one Si, with that group's own hydrogen; at an OH bonded to one Si, with the proton of a neighbour, an OH bonded to one Si; at an OH bonded to one Si, with that group's own hydrogen, from a start that also touches an OH bonded to one Si. A second learned potential made 173 further searches for saddles and relaxed 200 poses of the adsorbed gas. The path that is given began as the second potential's proposal. 9 of the lowest paths were then tried in DFT. The record gives one that runs downhill from the gas if there is one, and otherwise the lowest, preferring those without side reactions. Each saddle has a negative curvature in DFT, and was followed down on both sides. A lower path, or another reaction altogether, may exist. Any barrier between the gas and the path's start wasn't searched for in DFT.", "clusters": "A value “on a cluster” is the slab's in HSE06-D3(BJ), plus the named method's less HSE06-D3(BJ)'s on CH15AlCl2O3Si3, which is cut from each structure around the reacting atoms, with H on its 9 cut bonds. A gas is its own cluster. Those runs are PySCF's, all-electron and scalar-relativistic (X2C), with density fitting and no counterpoise correction. The functionals are in x2c-TZVPPall with added diffuse functions, and the VV10 and rVV10 terms are evaluated on densities that were converged without them. CCSD(T) is on restricted Hartree–Fock orbitals in x2c-TZVPPall, with a frozen core, and without the empty natural orbitals that MP2 and HSE06 hardly fill. MP2 adds those orbitals and the step to x2c-QZVPPall with diffuse functions, without extrapolating. Whatever the cluster leaves out, such as most of a molecule's binding by dispersion, stays the hybrid's. As a test of the cut, the change from r²SCAN+rVV10 to HSE06-D3(BJ) in the barrier differs by 0.02 eV between cluster and slab, or 3% of that value. In six other cases, ωB97M-V's values on a cluster lay a mean 0.07 eV (6%) from its values on the whole slab in our DFT code, mostly binding more, and 0.19 eV (25%) for one adsorption.", "zero_point_terms": "They are harmonic, from the vibrations of 13 atoms at and around the reacting bonds, with all the others held. Each is for r²SCAN+rVV10's own states, and needn't suit a method whose value is between others. DFT's are from central differences of 0.03 Å, which soften the turning of an X–H, so that a free H₂'s or HF's reads up to about 200i cm⁻¹. "}, "known_errors": ["This sort of step missed our check against measurements. Against 4 measured apparent activation energies, of silanes with silica's OH and of water with Al–CH₃, with zero-point terms added, r²SCAN+rVV10 was off by 0.27 eV on average (31% of their mean size), and too low in 2. On the same structures the error was 0.26 eV (30%) in HSE06-D3(BJ), 0.28 eV (33%) in rev-vdW-DF2, 0.48 eV (56%) in RPBE. Of 5 differences over 0.3 eV between those cases, r²SCAN+rVV10 had the right sign in 3, and was off by 0.45 eV (55%) on average. One reference was measured in supercritical CO₂, and one is our slope through two measured rates. No barrier of a metal precursor, or on a nitride, was checked. As a rough test of energies, one molecule's ligand exchanges in r²SCAN+rVV10 released this share of a whole cycle's measured heat, which includes the film's condensation: 72% for Al₂O₃. These checks, and any counts of repeated searches, are from calculations in our DFT code, another code. On our DFT code's structures for 81 cases, VASP's barriers and energies differed from that code's by a mean 0.016 eV in r²SCAN+rVV10 (1.4% of their mean size), by 0.009 eV or less in HSE06-D3(BJ) and RPBE (under 1%), and by 0.031 eV in rev-vdW-DF2 (3%). In the 38 quickest of 64 cases that were repeated whole, r²SCAN+rVV10's values differed by a median 0.013 eV (1%). But three of those searches ended with another path or site, and had values up to fourfold, or 1.5 eV, apart.", "In 97 random steps of this kind, searched with one potential, a second search with twice the tries found a path more than 0.1 eV lower, or one with no barrier, in 16, where barriers averaged 0.9 eV. Three slower ones hadn't ended, and neither search can find a mechanism that wasn't among its routes.", "In our DFT code, a finer k-mesh moved barriers and reaction energies by under 0.01 eV on average (under 1%), and by 0.17 eV at most.", "Energies are electronic ones, extrapolated to no smearing, with no zero-point, thermal or entropy terms and no spin–orbit coupling. They hold for this slab and coverage, and the slab's size wasn't varied for this case."], "reacting_bonds": {"site_and_mechanism": "at an OH bonded to one Si, with the proton of a neighbour, an OH bonded to one Si", "bonds_to_form": ["H109–C114", "Al113–O98"], "bonds_to_break": ["O105–H109", "Al113–C114"], "pairs_that_the_search_drew_together": ["H102–O105"], "bonds_free_to_break_or_stay": ["O98–H102"]}, "outcome": "Three saddles were found on the path.", "values": [{"quantity": "barrier", "definition": "The energy of saddle 2 less that of the adsorbed complex. It's the path's largest rise from a minimum to a later saddle. The path itself starts 0.13 eV above the latter, and no barrier between those two was calculated.", "eV": {"r²SCAN+rVV10": 0.65, "CCSD(T) on a cluster": 0.83, "HSE06-D3(BJ)": 0.7, "rev-vdW-DF2": 0.65, "RPBE": 0.81, "ωB97M-V on a cluster": 0.82}, "agreement": "The slab's 3 methods with dispersion span 0.05 eV, or 8% of r²SCAN+rVV10's value.", "zero_point_term_to_add_eV": {"r²SCAN+rVV10": -0.06}}, {"quantity": "saddle's energy from the gas", "definition": "The energy of saddle 2 less that of the reactants apart. It's negative where the saddle lies below the gas's level.", "eV": {"r²SCAN+rVV10": -0.98, "CCSD(T) on a cluster": -0.79, "HSE06-D3(BJ)": -0.95, "rev-vdW-DF2": -0.81, "RPBE": 0.08, "ωB97M-V on a cluster": -0.82}, "agreement": "The slab's 3 methods with dispersion agree on the sign, and span 0.17 eV, or 17% of r²SCAN+rVV10's value. RPBE, without dispersion, has the opposite sign to r²SCAN+rVV10.", "zero_point_term_to_add_eV": {"r²SCAN+rVV10": -0.02}}, {"quantity": "reverse barrier", "definition": "The energy of saddle 2 less that of the path's end. It's the largest such rise on the way back from the path's end.", "eV": {"r²SCAN+rVV10": 1.92, "CCSD(T) on a cluster": 2.19, "HSE06-D3(BJ)": 1.91, "rev-vdW-DF2": 1.84, "RPBE": 1.95, "ωB97M-V on a cluster": 2.09}, "agreement": "The slab's 3 methods with dispersion span 0.08 eV, or 4% of r²SCAN+rVV10's value.", "zero_point_term_to_add_eV": {"r²SCAN+rVV10": -0.05}}, {"quantity": "adsorption energy", "definition": "The energy of the adsorbed complex less that of the reactants apart. It's negative where the gas binds, before it reacts. Only places near the reacting sites were searched.", "eV": {"r²SCAN+rVV10": -1.64, "CCSD(T) on a cluster": -1.63, "HSE06-D3(BJ)": -1.65, "rev-vdW-DF2": -1.46, "RPBE": -0.73, "ωB97M-V on a cluster": -1.64}, "agreement": "The slab's 3 methods with dispersion agree on the sign, and span 0.19 eV, or 12% of r²SCAN+rVV10's value. RPBE, without dispersion, has the same sign as r²SCAN+rVV10.", "zero_point_term_to_add_eV": {"r²SCAN+rVV10": 0.04}}, {"quantity": "reaction energy", "definition": "The energy of the products apart less that of the reactants apart. It's negative where the step releases energy. The surface after was relaxed from this path's end, and may not be in its lowest form.", "eV": {"r²SCAN+rVV10": -2.75, "CCSD(T) on a cluster": -2.82, "HSE06-D3(BJ)": -2.68, "rev-vdW-DF2": -2.49, "RPBE": -1.94, "ωB97M-V on a cluster": -2.74}, "agreement": "The slab's 3 methods with dispersion agree on the sign, and span 0.26 eV, or 9% of r²SCAN+rVV10's value. RPBE, without dispersion, has the same sign as r²SCAN+rVV10.", "zero_point_term_to_add_eV": {"r²SCAN+rVV10": 0.01}}, {"quantity": "reaction energy to the lowest product found", "definition": "The same equation's energy, to the lowest product of a separate search over sites and conformers, which a learned potential proposed and DFT relaxed. No path to that product was calculated. This case's series take this value. Its route or site, before it relaxed: at an OH bonded to one Si, with that group's own hydrogen, from a start that also touches an OH bonded to one Si. In it O98 is bonded to Si74 and Al113; O105 is bonded to H109, Si81 and Al113; Al113 is bonded to O98, O105, Cl119 and Cl118.", "eV": {"r²SCAN+rVV10": -2.93, "HSE06-D3(BJ)": -2.83, "rev-vdW-DF2": -2.68, "RPBE": -2.07}, "agreement": "The slab's 3 methods with dispersion agree on the sign, and span 0.25 eV, or 9% of r²SCAN+rVV10's value. RPBE, without dispersion, has the same sign as r²SCAN+rVV10."}, {"quantity": "reaction energy before anything leaves", "definition": "The energy of the path's end less that of the reactants apart.", "eV": {"r²SCAN+rVV10": -2.9, "CCSD(T) on a cluster": -2.98, "HSE06-D3(BJ)": -2.86, "rev-vdW-DF2": -2.64, "RPBE": -1.86, "ωB97M-V on a cluster": -2.91}, "agreement": "The slab's 3 methods with dispersion agree on the sign, and span 0.26 eV, or 9% of r²SCAN+rVV10's value. RPBE, without dispersion, has the same sign as r²SCAN+rVV10.", "zero_point_term_to_add_eV": {"r²SCAN+rVV10": 0.03}}, {"quantity": "desorption energy of what leaves", "definition": "The energy of the products apart less that of the path's end. It includes the surface's relaxation afterwards, and no barrier to it was searched for.", "eV": {"r²SCAN+rVV10": 0.16, "CCSD(T) on a cluster": 0.16, "HSE06-D3(BJ)": 0.17, "rev-vdW-DF2": 0.15, "RPBE": -0.08, "ωB97M-V on a cluster": 0.17}, "agreement": "The slab's 3 methods with dispersion agree on the sign, and span 0.02 eV, or 13% of r²SCAN+rVV10's value. RPBE, without dispersion, has the opposite sign to r²SCAN+rVV10.", "zero_point_term_to_add_eV": {"r²SCAN+rVV10": -0.02}}], "rate_constants": {"about": "log₁₀ of rates in s⁻¹ over one saddle at one site, by harmonic transition-state theory. Each takes its method's energies, and r²SCAN+rVV10's quantum vibrations of the atoms that the zero-point terms cover, with those under 50 cm⁻¹ raised to that. The spread is that of the methods with dispersion. It isn't the whole error, since tunnelling, other paths, anharmonic motion and the other atoms' entropy are left out. None is given where a barrier is too low for the theory, or from a molecule that the method binds by under 3kT. They haven't been checked against measurements, and aren't rates of growth or etching.", "tables": [{"of": "From the adsorbed complex over saddle 2. The molecule can desorb instead, so this doesn't rank gases by how readily they react.", "rates": [{"celsius": 100, "log10_per_second": {"r²SCAN+rVV10": 3.5, "CCSD(T) on a cluster": 1.1, "HSE06-D3(BJ)": 2.8, "rev-vdW-DF2": 3.5, "RPBE": 1.3, "ωB97M-V on a cluster": 1.3}, "spread_in_decades": 2.4}, {"celsius": 200, "log10_per_second": {"r²SCAN+rVV10": 5.1, "CCSD(T) on a cluster": 3.2, "HSE06-D3(BJ)": 4.6, "rev-vdW-DF2": 5.1, "RPBE": 3.4, "ωB97M-V on a cluster": 3.4}, "spread_in_decades": 1.9}, {"celsius": 300, "log10_per_second": {"r²SCAN+rVV10": 6.2, "CCSD(T) on a cluster": 4.6, "HSE06-D3(BJ)": 5.7, "rev-vdW-DF2": 6.2, "RPBE": 4.8, "ωB97M-V on a cluster": 4.7}, "spread_in_decades": 1.6}, {"celsius": 400, "log10_per_second": {"r²SCAN+rVV10": 6.9, "CCSD(T) on a cluster": 5.5, "HSE06-D3(BJ)": 6.5, "rev-vdW-DF2": 6.9, "RPBE": 5.7, "ωB97M-V on a cluster": 5.7}, "spread_in_decades": 1.4}]}, {"of": "Backwards from the path's end over saddle 2. The molecule can desorb instead, so this doesn't rank gases by how readily they react.", "rates": [{"celsius": 100, "log10_per_second": {"r²SCAN+rVV10": -15.0, "CCSD(T) on a cluster": -18.5, "HSE06-D3(BJ)": -14.8, "rev-vdW-DF2": -13.8, "RPBE": null, "ωB97M-V on a cluster": -17.2}, "spread_in_decades": 4.7}, {"celsius": 200, "log10_per_second": {"r²SCAN+rVV10": -9.8, "CCSD(T) on a cluster": -12.6, "HSE06-D3(BJ)": -9.7, "rev-vdW-DF2": -8.9, "RPBE": null, "ωB97M-V on a cluster": -11.6}, "spread_in_decades": 3.7}, {"celsius": 300, "log10_per_second": {"r²SCAN+rVV10": null, "CCSD(T) on a cluster": null, "HSE06-D3(BJ)": -6.3, "rev-vdW-DF2": null, "RPBE": null, "ωB97M-V on a cluster": -7.9}}]}]}, "notes": ["Where two minima follow each other on the path, the saddle between them wasn't located. They can differ in conformation or in bonding.", "HSE06-D3(BJ)'s exact exchange is on VASP's coarser grid (PRECFOCK = Fast). "], "states": {"about": "All of these are r²SCAN+rVV10's, unless a key names another method. An atom's number is its place in the cell, and a bonded neighbour is any atom within about 1.3 times the sum of the covalent radii, which at a saddle can be a mere contact. Energies count from the surface before the step, with any arriving gas far away. An imaginary wavenumber is from DFT's curvature along a direction that the optimiser's model gave, so its size is roughly a lower limit. Stiff vibrations are the harmonic ones above 1300 cm⁻¹, of the atoms around the reacting bonds alone. A slab's gap and edges are those of the whole thin slab at its k-points, surface states and underside included, so they aren't the material's own. Where a molecule has no bound empty level, its LUMO is a state of its box. The dipole is the whole cell's, and is positive where its positive end is on top. Bader's charges are from VASP's smooth valence density, in basins that critic2 found, and in tests lay up to 0.23 e from those of our DFT code (about 6% of Si's, and 10% of H's). ", "in_order": [{"state": "the surface before the step", "is": "a minimum", "lengths_Å": {"O105–H109": 0.96, "H102–O105": 2.31, "O98–H102": 0.97}, "stiff_vibrations_per_cm": [3705, 3773], "bonded_neighbours_Å": {"O98": "H102 0.97, Si74 1.63", "H102": "O98 0.97", "O105": "H109 0.96, Si81 1.63", "H109": "O105 0.96"}, "bader_charges_e": {"O98": -1.49, "H102": 0.69, "O105": -1.47, "H109": 0.68}, "gap_eV": {"r²SCAN+rVV10": 6.71, "HSE06-D3(BJ)": 7.75}, "band_edges_from_the_vacuum_eV": {"r²SCAN+rVV10": {"highest_filled": -8.31, "lowest_empty": -1.59}, "HSE06-D3(BJ)": {"highest_filled": -9.19, "lowest_empty": -1.44}}, "dipole_e_Å": -0.1}, {"state": "the arriving gas", "is": "a molecule of AlCH₃Cl₂", "lengths_Å": {"Al113–C114": 1.92}, "stiff_vibrations_per_cm": [1434, 1436, 3020, 3097, 3122], "bonded_neighbours_Å": {"Al113": "C114 1.92, Cl119 2.09, Cl118 2.09", "C114": "H117 1.09, H116 1.09, H115 1.10, Al113 1.92"}, "bader_charges_e": {"Al113": 2.3, "C114": -0.63}, "homo_lumo_gap_eV": {"r²SCAN+rVV10": 6.49, "HSE06-D3(BJ)": 7.18}}, {"state": "the adsorbed complex", "is": "a minimum off the path, the lowest that was found with the gas whole, which may lie at another site", "energy_eV": -1.64, "lengths_Å": {"Al113–C114": 1.93, "Al113–O105": 1.89, "Al113–H109": 2.41}, "stiff_vibrations_per_cm": [1435, 1441, 3011, 3089, 3099, 3290, 3629], "bonded_neighbours_Å": {"O105": "H109 0.99, Si81 1.69, Al113 1.89", "H109": "O105 0.99", "Al113": "O105 1.89, C114 1.93, Cl119 2.14, Cl118 2.18", "C114": "H116 1.09, H117 1.09, H115 1.10, Al113 1.93"}, "bader_charges_e": {"O105": -1.56, "H109": 0.71, "Al113": 2.36, "C114": -0.68, "sum over the atoms from the gas": 0.04}, "gap_eV": {"r²SCAN+rVV10": 5.62, "HSE06-D3(BJ)": 6.48}, "dipole_e_Å": -0.36, "other_bonds_since_the_reactants": "O105–Al113 formed"}, {"state": "the path's start", "is": "a minimum", "energy_eV": -1.51, "lengths_Å": {"H109–C114": 4.42, "Al113–O98": 1.91, "O105–H109": 0.97, "Al113–C114": 1.93, "H102–O105": 1.86, "O98–H102": 1.0}}, {"state": "saddle 1", "is": "a saddle", "energy_eV": -1.01, "lengths_Å": {"H109–C114": 4.3, "Al113–O98": 1.77, "O105–H109": 1.0, "Al113–C114": 1.94, "H102–O105": 1.01, "O98–H102": 1.96}, "angles_deg": {"O105–H109–C114": 89, "Al113–C114–H109": 69, "C114–Al113–O98": 112, "H102–O98–Al113": 95}, "imaginary_wavenumber_per_cm": 242, "stiff_vibrations_per_cm": [1434, 1442, 1646, 3001, 3072, 3077, 3093, 3250], "bonded_neighbours_Å": {"O98": "Si74 1.60, Al113 1.77", "H102": "O105 1.01", "O105": "H109 1.00, H102 1.01, Si81 1.76", "H109": "O105 1.00", "Al113": "O98 1.77, C114 1.94, Cl119 2.16, Cl118 2.21", "C114": "H116 1.09, H115 1.10, H117 1.10, Al113 1.94"}, "bader_charges_e": {"O98": -1.63, "H102": 0.74, "O105": -1.48, "H109": 0.73, "Al113": 2.37, "C114": -0.62}, "gap_eV": {"r²SCAN+rVV10": 4.78, "HSE06-D3(BJ)": 5.63}, "dipole_e_Å": -0.64}, {"state": "intermediate 1", "is": "a minimum", "energy_eV": -1.3, "lengths_Å": {"H109–C114": 4.26, "Al113–O98": 1.73, "O105–H109": 0.98, "Al113–C114": 1.94, "H102–O105": 1.07, "O98–H102": 3.07}}, {"state": "saddle 2", "is": "a saddle", "energy_eV": -0.98, "lengths_Å": {"H109–C114": 1.64, "Al113–O98": 1.72, "O105–H109": 1.1, "Al113–C114": 1.99, "H102–O105": 1.01, "O98–H102": 3.45}, "angles_deg": {"O105–H109–C114": 161, "Al113–C114–H109": 82, "C114–Al113–O98": 111, "H102–O98–Al113": 55}, "imaginary_wavenumber_per_cm": 372, "stiff_vibrations_per_cm": [1368, 1437, 1513, 1866, 2980, 2985, 3027, 3095], "bonded_neighbours_Å": {"O98": "Si74 1.59, Al113 1.72", "H102": "O105 1.01", "O105": "H102 1.01, H109 1.10, Si81 1.71", "H109": "O105 1.10", "Al113": "O98 1.72, C114 1.99, Cl119 2.11, Cl118 2.24", "C114": "H116 1.09, H117 1.10, H115 1.10, Al113 1.99"}, "bader_charges_e": {"O98": -1.64, "H102": 0.66, "O105": -1.43, "H109": 0.62, "Al113": 2.4, "C114": -0.78}, "gap_eV": {"r²SCAN+rVV10": 5.83, "HSE06-D3(BJ)": 6.68}, "dipole_e_Å": -0.46}, {"state": "intermediate 2", "is": "a minimum", "energy_eV": -2.13, "lengths_Å": {"H109–C114": 1.1, "Al113–O98": 1.68, "O105–H109": 2.3, "Al113–C114": 2.31, "H102–O105": 0.96, "O98–H102": 3.73}, "bonded_neighbours_Å": {"O98": "Si74 1.60, Al113 1.68", "H102": "O105 0.96", "O105": "H102 0.96, Si81 1.63", "H109": "C114 1.10", "Al113": "O98 1.68, Cl119 2.09, Cl118 2.13, C114 2.31", "C114": "H116 1.09, H117 1.09, H115 1.10, H109 1.10, Al113 2.31"}, "bader_charges_e": {"O98": -1.63, "H102": 0.67, "O105": -1.47, "H109": 0.06, "Al113": 2.42, "C114": -0.3}, "gap_eV": {"r²SCAN+rVV10": 6.63, "HSE06-D3(BJ)": 7.47}, "dipole_e_Å": 0.09}, {"state": "intermediate 3", "is": "a minimum", "energy_eV": -2.11, "lengths_Å": {"H109–C114": 1.1, "Al113–O98": 1.67, "O105–H109": 2.44, "Al113–C114": 2.45, "H102–O105": 0.96, "O98–H102": 3.67}}, {"state": "saddle 3", "is": "a saddle", "energy_eV": -2.1, "lengths_Å": {"H109–C114": 1.1, "Al113–O98": 1.67, "O105–H109": 2.58, "Al113–C114": 2.51, "H102–O105": 0.96, "O98–H102": 3.63}, "angles_deg": {"O105–H109–C114": 165, "Al113–C114–H109": 66, "C114–Al113–O98": 91, "H102–O98–Al113": 69}, "bonded_neighbours_Å": {"O98": "Si74 1.60, Al113 1.67", "H102": "O105 0.96", "O105": "H102 0.96, Si81 1.62", "H109": "C114 1.10", "Al113": "O98 1.67, Cl119 2.08, Cl118 2.12, C114 2.51", "C114": "H117 1.09, H116 1.09, H109 1.10, H115 1.11, Al113 2.51"}, "bader_charges_e": {"O98": -1.63, "H102": 0.67, "O105": -1.49, "H109": 0.05, "Al113": 2.42, "C114": -0.06}, "gap_eV": {"r²SCAN+rVV10": 6.53, "HSE06-D3(BJ)": 7.52}, "dipole_e_Å": 0.21}, {"state": "the path's end", "is": "a minimum", "energy_eV": -2.9, "lengths_Å": {"H109–C114": 1.09, "Al113–O98": 1.69, "O105–H109": 3.27, "Al113–C114": 3.94, "H102–O105": 0.97, "O98–H102": 3.34}, "bonded_neighbours_Å": {"O98": "Si74 1.60, Al113 1.69", "H102": "O105 0.97", "O105": "H102 0.97, Si81 1.61", "H109": "C114 1.09", "Al113": "O98 1.69, O106 1.93, Cl119 2.12, Cl118 2.13", "C114": "H109 1.09, H116 1.09, H117 1.09, H115 1.09"}, "bader_charges_e": {"O98": -1.63, "H102": 0.66, "O105": -1.47, "H109": -0.03, "Al113": 2.45, "C114": 0.12}, "gap_eV": {"r²SCAN+rVV10": 6.45, "HSE06-D3(BJ)": 7.33}, "dipole_e_Å": -0.27, "other_bonds_since_the_reactants": "O106–Al113 formed"}, {"state": "the surface after the step", "is": "a minimum", "lengths_Å": {"Al113–O98": 1.69, "H102–O105": 0.97, "O98–H102": 3.33}, "stiff_vibrations_per_cm": [3690], "bonded_neighbours_Å": {"O98": "Si74 1.60, Al113 1.69", "H102": "O105 0.97", "O105": "H102 0.97, Si81 1.61", "Al113": "O98 1.69, O106 1.92, Cl119 2.12, Cl118 2.13"}, "bader_charges_e": {"O98": -1.63, "H102": 0.66, "O105": -1.47, "Al113": 2.45}, "gap_eV": {"r²SCAN+rVV10": 6.44, "HSE06-D3(BJ)": 7.33}, "band_edges_from_the_vacuum_eV": {"r²SCAN+rVV10": {"highest_filled": -8.3, "lowest_empty": -1.86}, "HSE06-D3(BJ)": {"highest_filled": -9.05, "lowest_empty": -1.72}}, "dipole_e_Å": -0.26, "other_bonds_since_the_reactants": "O106–Al113 formed"}, {"state": "the leaving gas", "is": "a molecule of CH₄", "lengths_Å": {"H109–C114": 1.09}, "bonded_neighbours_Å": {"H109": "C114 1.09", "C114": "H109 1.09, H116 1.09, H115 1.09, H117 1.09"}, "bader_charges_e": {"H109": -0.03, "C114": 0.12}, "homo_lumo_gap_eV": {"r²SCAN+rVV10": 9.68, "HSE06-D3(BJ)": 10.15}}]}, "structures": {"about": "Positions in Å of the reacting groups and the atoms that hold them, with the vacuum along +z. The slab is periodic in its plane, so two bonded atoms may be printed a cell apart. The minima and saddles are r²SCAN+rVV10's.", "the path's start": "Si74 1.22 10.66 12.36; Si81 4.98 12.29 12.69; O98 1.68 11.20 13.89; H102 2.66 11.34 13.97; O105 4.51 11.48 14.04; O106 0.95 14.90 14.23; H109 4.92 10.62 14.22; Al113 0.97 11.30 15.66; C114 1.26 9.56 16.46; H115 0.69 8.78 15.94; H116 0.95 9.54 17.51; H117 2.31 9.28 16.43; Cl118 2.20 12.92 16.36; Cl119 -1.06 11.90 15.38", "saddle 1": "Si74 1.24 10.65 12.41; Si81 5.00 12.26 12.58; O98 1.67 11.19 13.85; H102 3.57 11.46 14.24; O105 4.54 11.32 14.00; O106 0.98 14.91 14.26; H109 4.71 10.34 13.95; Al113 1.14 11.37 15.53; C114 1.34 9.73 16.56; H115 0.60 8.98 16.25; H116 1.21 9.90 17.63; H117 2.33 9.28 16.42; Cl118 2.61 12.91 16.10; Cl119 -0.87 12.17 15.58", "saddle 2": "Si74 1.22 10.63 12.39; Si81 5.07 12.32 12.70; O98 1.38 11.32 13.81; H102 4.44 12.47 14.90; O105 4.84 11.76 14.31; O106 0.88 14.87 14.23; H109 4.21 10.92 14.63; Al113 1.96 11.20 15.43; C114 3.42 9.85 15.58; H115 2.69 9.02 15.59; H116 3.86 9.89 16.58; H117 4.18 9.40 14.92; Cl118 2.89 13.17 15.95; Cl119 0.44 10.82 16.84", "saddle 3": "Si74 1.21 10.60 12.33; Si81 5.08 12.28 12.79; O98 1.32 11.28 13.77; H102 4.66 12.08 14.97; O105 4.92 11.53 14.21; O106 1.04 14.79 14.25; H109 3.06 10.05 15.22; Al113 1.32 11.56 15.42; C114 2.47 9.37 15.85; H115 1.66 9.80 16.46; H116 3.16 8.94 16.57; H117 2.04 8.60 15.21; Cl118 2.77 12.85 16.27; Cl119 -0.49 11.51 16.43", "the path's end": "Si74 1.20 10.64 12.33; Si81 5.07 12.24 12.81; O98 1.29 11.54 13.65; H102 4.37 11.86 14.92; O105 4.93 11.49 14.22; O106 1.33 14.52 14.16; H109 2.65 9.44 15.35; Al113 1.13 12.73 14.85; C114 1.85 9.02 15.95; H115 1.12 9.79 16.21; H116 2.26 8.59 16.86; H117 1.34 8.24 15.38; Cl118 2.75 12.87 16.22; Cl119 -0.74 12.76 15.83"}, "run_times": ["search for the step's paths with the learned potential PET-MAD and D3(BJ) (119 atoms): 3,722 s on 16 vCPUs (Intel Xeon).", "first guesses at the step's saddles with the learned potential PET-MAD and D3(BJ) (119 atoms): 346 s on 16 vCPUs (AMD EPYC).", "searches for saddles and their ends with a learned potential, and not DFT, 3 runs (119 atoms): 28 to 293 s each on one shared H100.", "relaxations with a learned potential, and not DFT, 2 runs (114 to 119 atoms): 39 to 57 s each on one shared H100.", "checks of the proposed structures with the learned potential PET-MAD and D3(BJ), 2 runs (119 atoms): 45 to 665 s each on 8 vCPUs (AMD EPYC).", "search for the lowest product with the learned potential PET-MAD and D3(BJ) (119 atoms): 336 s on 16 vCPUs (Intel Xeon).", "single points of a molecule or a capped cluster in HSE06-D3(BJ), ωB97M-V, r²SCAN+rVV10, in a triple-zeta basis, in PySCF, 10 runs (5 to 25 atoms): 14 to 437 s each on 8 vCPUs (AMD EPYC, Intel Xeon).", "CCSD(T) of a molecule or a capped cluster in a triple-zeta basis, with MP2 in a quadruple-zeta one, in PySCF, 3 runs (5 to 18 atoms): 8 to 366 s each on 8 vCPUs (AMD EPYC, Intel Xeon).", "CCSD(T) of a molecule or a capped cluster in a triple-zeta basis, with MP2 in a quadruple-zeta one, in PySCF, 7 runs (20 to 25 atoms): 530 to 2,421 s each on 16 vCPUs (AMD EPYC, Intel Xeon)."]}